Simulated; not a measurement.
{"formula": "CuScO2", "space_group": "P6_3/mmc", "property": "core-level shift in X-ray photoemission", "of": {"line": "Sc 2p", "reference": "scandium, in space group 194"}, "method": {"name": "r²SCAN without spin–orbit coupling, with a core electron taken out of one atom in a supercell of 72 atoms, and the valence electrons relaxed (ΔSCF). Our own script subtracts the reference crystal's result", "program": "VASP 6.6.1, with our DFT code and pydefect 0.10.1 for a charged supercell's images", "known_error": "In our tests on 16 lines of oxides with a gap, 11 shifts were 0.4 to 1.5 eV above the measured ones, by 1.1 on average, and the others, which were Ti's and those of the narrow-gap Bi₂O₂Se, were up to 0.8 below them."}, "notes": ["The hole leaves the supercell charged. The screening part includes a correction of +0.37 eV for its periodic images, with the electrons' permittivity of 4.9 to 5.8 that our DFT code gives in r²SCAN.", "Counted from the valence band's top, as the known error's measurements of such crystals are too, a shift tells as much of that top as of the atom's charge. Counted from the Fermi level, as most spectra are, the line would lie higher by up to that top's real distance from the conduction band. The top is r²SCAN's, whose error differs between kinds of state, so a small shift between two crystals with unlike tops may be the functional's.", "A positive shift is a higher binding energy than the reference's. The initial-state part is from the level's depth in the ground state, and the screening part is positive where the hole is screened less well than in the reference. Satellites, vibrations and surfaces are left out.", "The level's depth is from the crystal's own cell, and the screening part from two runs of the supercell with the same settings, with the hole and without. There the hole's atom is a species of its own, and the others may have softer PAW files.", "The reference was calculated at its measured structure.", "The remaining notes are on the crystal's structure and ground state.", "r²SCAN binds monovalent Cu in oxides too weakly against divalent Cu and the metal, by about 0.1 eV for each Cu atom in our test against measurement. So it makes Cu₂O unstable against CuO and Cu, though the real one is stable.", "r²SCAN puts Cu's and Ag's filled d levels too high, so such a compound's gap is typically 0.8 to 1.5 eV too narrow, and can close."], "values": {"binding_energy_from_the_valence_band_top_eV": 399.74, "binding_energy_shift_eV": 1.44, "initial_state_part_eV": -0.73, "screening_part_eV": 2.17, "counted_from": "the valence band's top", "reference_counted_from": "the Fermi level"}, "structure": {"cell": {"a": 3.216, "c": 11.351}, "sites": [["Cu", "2c", "1/3", "2/3", 0.25], ["Sc", "2a", 0, 0, 0], ["O", "4f", "1/3", "2/3", 0.0895]], "relaxed_in": "r²SCAN", "starting_structure": "a measured one from the Crystallography Open Database"}, "ground_state": {"method": "r²SCAN", "program": "our DFT code", "energy_above_hull_meV_per_atom": 12, "magnetic_order": "none"}, "run_times": {"this_property": ["Our DFT code, r²SCAN DFPT permittivity and Born charges with their ground state (8 atoms, 243 k-points, 400-point k-mesh for the field's response in a reduced basis): 59 s on 16 vCPUs (Intel Xeon).", "pydefect, image-charge correction: 1 s on 4 vCPUs (Intel Xeon).", "Its runs, timed or not, include those on its reference."]}}